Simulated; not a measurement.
{"subject": "Diffusion of one Hf adatom on Si(100)-(2×1), with one OH and one H on each dimer, and every OH on the same side of the row", "series": ["Adatoms on Si(100)-(2×1), with one OH and one H on each dimer, and every OH on the same side of the row, in which the adatom changes"], "substrate": "The cell has H₂₄O₄Si₅₆ and one adatom, in 10.87 × 10.87 Å at 90°, and is 26.5 Å high. The slab was cut from the bulk crystal, with 7 atomic layers and an H-capped back. The lowest 2 layers and their H are held. The best arrangements from annealing with the learned potential PET-MAD-S were at most 0.01 eV lower in DFT. Its lattice constants are r²SCAN+rVV10's. The clean slab was relaxed in each semilocal method, also from one random shake, which found nothing lower by over 0.02 eV.", "method": {"r²SCAN+rVV10": "Plane-wave PAW in the DFT code, with a cutoff of 570 eV (the middle of a smooth one), 2 × 2 k-points shifted off Γ, Gaussian smearing of 0.01 eV extrapolated to zero, and a dipole correction. Spin is collinear, with a free moment. Each site and saddle is converged to 0.03 eV/Å on DFT's own forces, and each saddle's DFT curvature along its path is negative or nearly zero, unless a doubt says otherwise. Forces had an SCF tolerance of 1e-6 eV an atom, which is looser than the default. Each energy had the default, and the program's search for lower electronic states.", "rev-vdW-DF2": "Converged in the same way in the same cell, with a cutoff of 510 eV. Its points began at r²SCAN+rVV10's, and it had no search of its own for other sites or paths.", "PBEsol": "Converged in the same way in the same cell, with a cutoff of 510 eV. Its points began at r²SCAN+rVV10's, and it had no search of its own for other sites or paths.", "HSE06+D3(BJ)": "Single points on r²SCAN+rVV10's structures, at 510 eV, with the search for lower electronic states. D3 has its published weights, under which its coefficients can jump along a path, so the barriers are HSE06's without it. Only each route's highest saddle was repeated.", "search": "The learned potential PET-MAD-S v1.6.0, corrected to this case's 513 r²SCAN+rVV10 points, proposed the structures. From 25 unlike places it found 43 sites and traced 204 paths between sites. Exchange with the surface's atoms isn't covered. Every energy here is DFT's, but which sites a saddle joins, and the stability of each point in other directions, rest on that corrected potential. Two uncorrected potentials also relaxed starts on and between the surface's caps. DFT tried 4 proposals of theirs, which gave a site under the lowest until then. Routes that stop at a minimum beneath the surface weren't sought.", "left_out": "The energies have no zero-point or thermal part, and no spin–orbit coupling. The cell is neutral, and the surface has no defects but those named."}, "known_errors": ["Against 87 measured barriers on flat faces, mostly of metals, r²SCAN+rVV10's median error is 26% (0.08 eV), more often too high than too low, which misses our mark of 20%. Between cases that share an adatom or a substrate and differ by over 0.1 eV, it has the right order in 169 of 186 pairs, with a mean error of 47% of the mean difference. The measurements have errors too, and those of different laboratories sometimes differ severalfold. Only 9 of them aren't on metals (Ge(001), Si(001), TiO2(110), graphene), and there the median error is 31% (0.09 eV), or 26% in PBEsol.", "Against 26 measured adsorption energies of metal atoms, nearly all on metals, r²SCAN+rVV10's median error is 26% (0.53 eV; always guessing the measured median gives 15%), and it binds too strongly in 21. That misses our mark of 10%.", "A harder search from other starts, begun on another potential, was made for 19 random cases of this sort (4 slower ones, on the less symmetric faces above all, had not ended, and may do worse). It changed 1 of 18 barriers by over 0.03 eV (+0.12 eV), and 3 more had a value in only one of the searches. Rearranged structures are only met by chance, and it met one over 0.1 eV below the usual search's lowest in 4 of those cases. In one its lowest site was 0.1 eV (3%) lower.", "Thicker or wider slabs of this sort weren't tried with an adatom."], "meanings": "An adsorption energy is from the clean slab and the free atom, and is negative where the atom binds. A barrier for hopping is the highest saddle on the lowest route that was found from the adatom's lowest site to a copy of it, less that site's energy. A structure counts as rearranged, and not as a site, if an atom of the slab has left its place, or if the adatom lies over 2 Å below where it would touch the slab from above (by covalent radii). The capping O isn't counted in that height, so a site may lie between the caps or under them. At a site no such O has come off the slab. Hydrogen isn't counted in that height, and at a site the hydrogens may have turned, and one may have left its atom, by up to 4.2 Å.", "doubts": ["Some of these results are doubtful; see the notes after them."], "energies_eV": {"adsorption energy": {"r²SCAN+rVV10": -5.618, "rev-vdW-DF2": -5.493, "PBEsol": -5.918, "HSE06+D3(BJ)": -5.34}, "adsorption energy in the rearranged structure": {"r²SCAN+rVV10": -7.957}}, "not_found": ["r²SCAN+rVV10 has no barrier for hopping in the easiest direction, as its search ended with no route whose site and highest saddle it had both matched to converged ones."], "agreement_between_methods": ["The adsorption energy spans 0.578 eV among these 4 methods, or 10% of their mean size.", "They agree on the sign of each energy that more than one of them gives."], "sites_and_saddles_in_r²SCAN+rVV10": {"lowest site": {"nearest_neighbours_A": "1 O at 1.97, 1 O at 2.15, 1 Si at 2.61, 1 H at 2.70, 1 Si at 2.73, 1 Si at 2.78", "height_over_the_clean_slab's_outermost_atom_A": -1.56, "most_displaced_atom_of_the_slab_but_any_H_that_keeps_its_bond": "H, by 2.36 Å, with its neighbours 1 Si at 1.49 Å", "adatom's_Hirshfeld_moment_muB": 0.0, "highest_filled_and_lowest_empty_level_at_the_sampled_k_points_from_the_vacuum_eV": {"r²SCAN+rVV10": [-5.12, -3.78], "HSE06+D3(BJ)": [-5.37, -3.61]}, "atoms_around_the_adatom_A": "Hf 0.00 0.00 0.00; O 0.30 1.74 0.87; O -1.89 -0.34 0.97; Si -1.40 1.29 -1.79; H -2.04 -1.26 1.24; Si 2.71 -0.20 -0.30; Si 0.14 -2.76 -0.23; Si -0.13 2.78 -0.34; Si 1.53 -1.61 -1.78; Si 0.12 -0.15 -3.04; Si -3.04 0.32 -0.27; H 3.60 -1.20 0.40; H -1.19 3.71 0.16; H 1.12 -3.71 0.38"}, "rearranged structure": {"energy_over_the_lowest_site_eV": -2.339, "nearest_neighbours_A": "2 H at 1.84, 2 O at 1.92", "height_over_the_clean_slab's_outermost_atom_A": 0.51, "most_displaced_atom_of_the_slab_but_any_H_that_keeps_its_bond": "H, by 3.50 Å, with its neighbours 1 Hf at 1.84 Å", "adatom's_Bader_charge_e": 2.4, "adatom's_Hirshfeld_moment_muB": 0.0, "highest_filled_and_lowest_empty_level_at_the_sampled_k_points_from_the_vacuum_eV": {"r²SCAN+rVV10": [-5.31, -3.76]}, "atoms_around_the_adatom_A": "Hf 0.00 0.00 0.00; H 0.63 -0.65 1.60; H -1.29 1.30 0.21; O 1.45 0.76 -1.00; O -0.77 -1.46 -1.00; Si -0.55 -2.07 -2.54; Si 2.08 0.56 -2.54; Si 0.34 -0.34 -3.86"}}, "clean_surface": {"band_edges_on_a_Γ_centred_2x2_mesh_from_the_vacuum_eV": {"r²SCAN+rVV10": [-4.86, -3.55], "HSE06+D3(BJ)": [-5.15, -3.41]}, "the_same_at_the_k_points_of_the_adatom's_runs,_which_can_miss_the_edges": {"r²SCAN+rVV10": [-4.92, -3.38], "HSE06+D3(BJ)": [-5.21, -3.23]}}, "free_atom": {"moment_muB": {"r²SCAN+rVV10": 2.0, "rev-vdW-DF2": 2.0, "PBEsol": 2.0, "HSE06+D3(BJ)": 2.0}}, "notes_on_the_results": {"doubts": ["The search in r²SCAN+rVV10 stopped at its limit of paths or time, with rival routes untraced, so a barrier may be too high.", "The search met a structure in which the atom has gone beneath the surface, or displaced or reacted with its atoms, and which is 2.34 eV lower in r²SCAN+rVV10. So any barriers are those of a metastable adatom, and the barrier to that structure, which wasn't calculated, may be lower.", "At the lowest site one O–H bond has gone from 0.96 to 2.57 Å, with that H 3.90 Å from the adatom. So the adsorption energy includes a partial or whole reaction with the surface, and a hop may break and remake such bonds."]}, "run_times": ["r²SCAN+rVV10 relaxation of a clean slab (84 atoms): 84 s on 16 vCPUs (AMD EPYC).", "search for sites and paths on the learned potential PET-MAD-S v1.6.0 (85 atoms): 2,160 s on 8 vCPUs (Intel Xeon).", "r²SCAN+rVV10 single points that steer the search in the DFT code, 61 runs (85 atoms): 76 to 557 s each on 16 vCPUs (AMD EPYC, AMD EPYC 9755, Intel Xeon, Intel Xeon 6975P-C, Intel Xeon Platinum 8488C).", "search for sites and paths on the learned potential PET-MAD-S v1.6.0, corrected to the DFT points so far, 17 runs (85 atoms): 2,749 to 17,053 s each on 16 vCPUs (AMD EPYC, Intel Xeon).", "r²SCAN+rVV10 points that settle a minimum, and its search for lower states, in the DFT code, 10 runs (85 atoms): 323 to 1,696 s each on 16 vCPUs (AMD EPYC, Intel Xeon).", "r²SCAN+rVV10 points that settle a saddle, and its search for lower states, in the DFT code, 10 runs (85 atoms): 158 to 1,090 s each on 16 vCPUs (AMD EPYC, Intel Xeon).", "search for sites between the caps, on the learned potential PET-MAD-S v1.6.0 (85 atoms): 311 s on 16 vCPUs (AMD EPYC).", "search for sites between the caps, on the learned potential PET-OMat-S v1.0.0 (85 atoms): 198 s on 16 vCPUs (AMD EPYC).", "r²SCAN+rVV10 single points that steer the search in the DFT code, 70 runs (85 atoms): 11 to 41 s each on one H100.", "r²SCAN+rVV10 points that settle a minimum, and its search for lower states, in the DFT code, 11 runs (85 atoms): 39 to 83 s each on one H100.", "r²SCAN+rVV10 points that settle a saddle, and its search for lower states, in the DFT code, 24 runs (85 atoms): 32 to 123 s each on one H100.", "r²SCAN+rVV10 single point of a clean slab, with the search for lower states, in the DFT code (84 atoms): 50 s on 16 vCPUs (AMD EPYC).", "r²SCAN+rVV10 states of a free atom in the DFT code (1 atoms): 61 s on 8 vCPUs (AMD EPYC).", "r²SCAN+rVV10 single point of a clean slab, for its band edges, in the DFT code (84 atoms): 11 s on one H200.", "rev-vdW-DF2 relaxation of a clean slab, 2 runs (84 atoms): 27 to 84 s each on 16 vCPUs (AMD EPYC).", "rev-vdW-DF2 points that settle a minimum, and its search for lower states, in the DFT code, 2 runs (85 atoms): 44 to 103 s each on one H100.", "PBEsol relaxation of a clean slab, 2 runs (84 atoms): 25 to 59 s each on 16 vCPUs (AMD EPYC, Intel Xeon).", "PBEsol points that settle a minimum, and its search for lower states, in the DFT code, 2 runs (85 atoms): 34 to 114 s each on one H100.", "rev-vdW-DF2 single point of a clean slab, with the search for lower states, in the DFT code (84 atoms): 55 s on 16 vCPUs (AMD EPYC).", "rev-vdW-DF2 states of a free atom in the DFT code (1 atoms): 42 s on 8 vCPUs (AMD EPYC).", "PBEsol single point of a clean slab, with the search for lower states, in the DFT code (84 atoms): 62 s on 16 vCPUs (AMD EPYC).", "PBEsol states of a free atom in the DFT code (1 atoms): 37 s on 8 vCPUs (AMD EPYC).", "HSE06+D3(BJ) single point of a clean slab, with the search for lower states, in the DFT code (84 atoms): 31 s on one H100.", "HSE06+D3(BJ) states of a free atom in the DFT code (1 atoms): 104 s on 8 vCPUs (AMD EPYC).", "HSE06+D3(BJ) single point of a clean slab, for its band edges, in the DFT code (84 atoms): 13 s on one H100.", "HSE06+D3(BJ) single points, with the search for lower states, in the DFT code (85 atoms): 22 s on one H100."]}